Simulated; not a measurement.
{"material": "amorphous SiO₂/largely crystalline HfO₂ with an oxide layer of 50% Ac and 50% Ce, at 3.6×10¹⁴ cations/cm²", "family": "thinner and thicker dipole layers between amorphous silica and largely crystalline hafnia", "design": {"dopant": "Ce", "codopant": "Ac", "share": 50, "cations": 4}, "added_cations_1e14_per_cm2": {"Ac": 1.81, "Ce": 1.81}, "method": "Learned potentials made this structure. NEP89 quenched the two films, and PET-MAD relaxed them, and then, with every mass set to 25 u, melted the middle of the stack at 5000 K, held it at 3200 K for 4.5 ps, cooled it to 1400 K in 9 ps and then to 100 K, and relaxed it. r²SCAN at 500 eV (PAW, Γ point, dipole correction) then relaxed it for up to 12 steps, towards 0.12 eV/Å. Atoms tagged 0 stayed where the potentials put them, and those tagged 2 moved as one body. The undoped stacks' and crystalline oxides' values were calculated beforehand in the DFT code, with the same PAW files. A threshold shift is the vacuum step of a blank, which is the same stack with a layer of HfO₂, less this stack's. The blank's layer has as many cations as this one. What HSE06 adds to the blank is taken from a blank with eight. No cell was tested for whether bonds still join the silica to the hafnia.", "check_against_measurements": "At this dose the method failed its check. With La, Al and Y, mean shifts from the blank were 0.165 V off, where predicting no shift gives 0.166, though the three came out in the measured order. From the stack with no layer, which wasn't the check's zero, they were 0.05 V off. The measured values were interpolated or scaled from other doses, and the other elements and quantities are unchecked at this one. No measured shift was compared for Ac. No measured shift was compared for Ce.", "limits": "There is no silicon channel, gate metal or fixed charge, and the layer was put at the interface by hand. The potentials have no explicit long-range electrostatics. PET-MAD's energies favour large dipoles more than r²SCAN's do, so it probably exaggerates differences between layers. The slab's free faces can set its gap. The melt's height is fixed by an assumed volume for each oxide, which the added thickness mostly repeats.", "note": "This is one small glass. Its step scatters from glass to glass by 0.6 to 1.2 V, depending on the layer, so only the mean of many is a prediction. A state's shares are as the DFT code divides it among the atoms, and another division would give other shares.", "zero_of_the_shifts": "The blank only adds HfO₂ to HfO₂, which should shift nothing, yet its vacuum step lies 0.21 ± 0.05 V from that of the stack with no layer, for an unknown cause. So the zero of these shifts is unsure by about that much, and those from the blank were mostly more negative than the measured ones.", "threshold_shift_of_all_cells_V": {"mean": -0.385, "standard_error": 0.079, "cells": 124, "mean_from_the_stack_with_no_layer": -0.179}, "r2SCAN": {"vacuum_step_hafnia_less_silica_eV": -2.258, "slab_gap_eV": 1.395, "highest_filled_state_shares": {"O": 0.7, "Si": 0.01, "Hf": 0.01, "Ac": 0.0, "Ce": 0.28}, "lowest_empty_state_shares": {"O": 0.04, "Si": 0.0, "Hf": 0.0, "Ac": 0.0, "Ce": 0.96}, "threshold_shift_V": 0.945, "largest_force_left_eV_per_angstrom": 0.094, "dopants": {"Ac": {"effective_coordination_number": 4.26, "oxygen_bond_angstrom": 2.448, "share_of_its_oxygens_on_Si": 0.5, "share_of_its_oxygens_on_Hf": 0.5}, "Ce": {"effective_coordination_number": 3.85, "oxygen_bond_angstrom": 2.101, "share_of_its_oxygens_on_Si": 0.78, "share_of_its_oxygens_on_Hf": 0.33}}, "Si_O_Si_bridges": 41, "oxygens_on_one_Si": 14, "O_O_bonds": 0}, "structure_from_the_learned_potentials": {"cell_angstrom": [10.5, 10.5, 28.0], "elements": "O Si O Si O O O Si Si Si Si O O O O O O O Si O O O O O O O O Si Si O O O Si Si Si Si O O O O O Si O Si Si O O Si O O O Si Si Si O O Si O O O O O O O O O O Si Si O O Si O O O O Hf O Hf O Hf O O O O O O O Hf O O O O Hf O Hf Hf Hf Hf Hf O O O O O O O O Hf Hf O O O O O O O O Hf Hf O O Hf O Hf O O Hf O Hf O Hf O O Hf O Hf O Hf Hf O Hf O O Ac O O Ce Ce O O O O O Ac", "tags": "11100011011101111000110011011101001011001111000111100000000100000100000112211211111112122112122122112222121111211122211212222222211211212212112211111111111", "positions_angstrom": [[9.148, 6.893, 11.866], [4.12, 0.926, 11.929], [7.243, 2.282, 10.185], [8.991, 2.382, 6.314], [5.299, 9.043, 7.214], [9.316, 6.219, 5.228], [2.01, 6.564, 15.297], [6.546, 2.78, 11.555], [4.609, 7.704, 7.797], [1.826, 4.981, 11.182], [7.405, 4.252, 14.055], [1.299, 0.155, 10.271], [9.418, 9.768, 7.576], [7.59, 3.401, 12.651], [7.028, 5.356, 9.568], [4.232, 7.581, 13.366], [4.284, 5.338, 9.453], [3.86, 3.095, 8.102], [1.38, 1.75, 6.673], [6.755, 5.609, 5.221], [6.13, 5.224, 14.006], [4.416, 7.936, 9.377], [10.026, 8.776, 5.227], [5.055, 3.831, 5.962], [7.222, 3.107, 15.2], [9.196, 0.773, 9.539], [8.08, 2.36, 7.668], [5.648, 5.356, 10.386], [10.222, 6.03, 11.104], [0.356, 4.664, 11.836], [10.437, 7.407, 7.426], [5.525, 3.977, 11.21], [5.292, 5.45, 5.894], [2.692, 6.386, 6.245], [2.568, 0.845, 9.43], [8.342, 5.941, 8.854], [5.682, 6.669, 11.32], [9.66, 5.548, 9.657], [0.071, 2.704, 6.587], [8.96, 0.892, 5.61], [2.073, 4.123, 9.822], [1.279, 7.832, 14.514], [8.603, 5.354, 14.445], [10.175, 10.302, 10.459], [9.948, 10.167, 6.078], [8.339, 5.241, 7.413], [8.464, 3.611, 5.395], [7.793, 1.382, 8.955], [5.634, 1.535, 12.096], [1.303, 6.539, 10.723], [4.296, 9.76, 11.822], [4.161, 2.634, 6.58], [5.199, 0.071, 7.728], [8.218, 5.172, 5.794], [0.951, 0.298, 6.075], [2.693, 2.35, 5.908], [10.4, 7.28, 5.795], [2.547, 5.174, 7.339], [3.906, 0.121, 8.707], [10.234, 8.767, 9.82], [8.208, 7.57, 8.695], [5.4, 6.366, 7.261], [3.919, 6.022, 5.211], [6.625, 0.3, 8.436], [1.715, 1.569, 8.237], [3.357, 1.596, 10.654], [4.995, 1.237, 6.602], [9.597, 8.398, 8.426], [3.162, 4.442, 8.666], [3.12, 7.67, 7.139], [1.366, 6.71, 5.394], [8.725, 6.925, 14.908], [0.579, 7.923, 17.255], [1.923, 9.695, 22.784], [1.924, 6.197, 22.789], [0.198, 4.404, 17.107], [4.084, 4.43, 18.627], [1.922, 2.694, 22.785], [3.512, 9.538, 13.887], [0.334, 6.12, 19.077], [4.173, 0.945, 18.561], [8.426, 7.006, 16.547], [2.869, 2.692, 19.017], [5.506, 6.127, 19.176], [0.314, 9.692, 19.114], [4.328, 4.447, 20.775], [8.268, 6.342, 18.995], [9.578, 4.453, 20.774], [3.074, 7.946, 22.36], [5.45, 9.772, 19.126], [5.34, 1.126, 16.971], [9.582, 7.945, 20.776], [3.252, 0.926, 13.285], [3.071, 0.945, 22.357], [6.849, 0.948, 20.972], [1.502, 6.018, 17.207], [0.488, 9.695, 21.255], [5.739, 6.197, 21.259], [4.425, 8.002, 18.688], [9.559, 7.896, 18.624], [9.575, 0.952, 20.772], [1.603, 4.447, 20.97], [9.614, 9.699, 22.723], [9.612, 2.699, 22.725], [7.911, 1.507, 17.626], [9.616, 6.197, 22.731], [5.38, 4.629, 17.035], [5.697, 7.735, 17.148], [1.455, 9.85, 17.245], [9.472, 4.566, 18.709], [6.853, 4.448, 20.969], [3.087, 5.304, 12.098], [10.494, 2.696, 19.082], [2.64, 1.065, 17.102], [4.324, 0.946, 20.775], [7.175, 6.196, 22.788], [4.365, 9.698, 22.733], [2.681, 4.289, 17.1], [6.504, 2.783, 17.002], [8.32, 0.947, 22.357], [3.065, 9.45, 18.35], [4.365, 6.194, 22.728], [8.324, 7.946, 22.359], [1.608, 7.946, 20.969], [3.071, 4.444, 22.359], [7.172, 2.699, 22.786], [6.855, 7.945, 20.971], [5.735, 2.698, 21.259], [7.174, 9.695, 22.786], [9.351, 0.746, 18.659], [1.881, 9.198, 15.337], [5.736, 9.696, 21.26], [3.616, 3.567, 14.521], [7.813, 4.215, 17.737], [0.486, 2.697, 21.256], [0.148, 0.944, 17.126], [8.322, 4.447, 22.358], [1.6, 0.946, 20.968], [1.489, 2.676, 17.566], [0.488, 6.198, 21.259], [5.43, 2.764, 19.013], [6.822, 6.051, 17.58], [4.33, 7.952, 20.778], [4.362, 2.696, 22.727], [7.516, 8.51, 12.01], [7.706, 8.035, 14.301], [9.356, 10.07, 11.813], [4.014, 5.319, 14.273], [3.577, 7.576, 11.322], [1.828, 8.254, 13.068], [8.405, 9.46, 18.27], [3.081, 6.422, 18.392], [5.12, 9.742, 14.855], [10.208, 7.527, 14.633], [6.833, 9.716, 16.269]]}, "structure_after_r2SCAN": {"cell_angstrom": [10.5, 10.5, 28.0], "elements": "O Si O Si O O O Si Si Si Si O O O O O O O Si O O O O O O O O Si Si O O O Si Si Si Si O O O O O Si O Si Si O O Si O O O Si Si Si O O Si O O O O O O O O O O Si Si O O Si O O O O Hf O Hf O Hf O O O O O O O Hf O O O O Hf O Hf Hf Hf Hf Hf O O O O O O O O Hf Hf O O O O O O O O Hf Hf O O Hf O Hf O O Hf O Hf O Hf O O Hf O Hf O Hf Hf O Hf O O Ac O O Ce Ce O O O O O Ac", "tags": "11100011011101111000110011011101001011001111000111100000000100000100000112211211111112122112122122112222121111211122211212222222211211212212112211111111111", "positions_angstrom": [[9.195, 6.855, 11.899], [4.171, 0.916, 11.938], [7.248, 2.282, 10.178], [8.991, 2.382, 6.314], [5.299, 9.043, 7.214], [9.316, 6.219, 5.228], [2.243, 6.54, 15.333], [6.587, 2.781, 11.564], [4.609, 7.704, 7.797], [1.84, 4.964, 11.174], [7.566, 4.216, 14.07], [1.311, 0.146, 10.255], [9.418, 9.768, 7.576], [7.656, 3.38, 12.645], [7.039, 5.33, 9.562], [4.39, 7.611, 13.314], [4.294, 5.32, 9.452], [3.86, 3.095, 8.102], [1.38, 1.75, 6.673], [6.755, 5.609, 5.221], [6.286, 5.172, 14.14], [4.447, 7.93, 9.374], [10.026, 8.776, 5.227], [5.055, 3.831, 5.962], [7.496, 3.068, 15.222], [9.188, 0.758, 9.541], [8.08, 2.36, 7.668], [5.659, 5.332, 10.374], [10.246, 6.001, 11.104], [0.38, 4.635, 11.827], [10.437, 7.407, 7.426], [5.553, 3.976, 11.241], [5.292, 5.45, 5.894], [2.692, 6.386, 6.245], [2.579, 0.85, 9.431], [8.342, 5.941, 8.854], [5.692, 6.637, 11.308], [9.662, 5.554, 9.657], [0.071, 2.704, 6.587], [8.96, 0.892, 5.61], [2.076, 4.107, 9.814], [1.462, 7.782, 14.554], [8.786, 5.31, 14.393], [10.19, 10.313, 10.468], [9.948, 10.167, 6.078], [8.339, 5.241, 7.413], [8.464, 3.611, 5.395], [7.799, 1.38, 8.95], [5.676, 1.547, 12.113], [1.32, 6.517, 10.722], [4.399, 9.766, 11.815], [4.161, 2.634, 6.58], [5.199, 0.071, 7.728], [8.218, 5.172, 5.794], [0.951, 0.298, 6.075], [2.693, 2.35, 5.908], [10.4, 7.28, 5.795], [2.547, 5.174, 7.339], [3.906, 0.121, 8.707], [10.21, 8.771, 9.831], [8.208, 7.57, 8.695], [5.4, 6.366, 7.261], [3.919, 6.022, 5.211], [6.625, 0.3, 8.436], [1.715, 1.569, 8.237], [3.373, 1.577, 10.675], [4.995, 1.237, 6.602], [9.597, 8.398, 8.426], [3.162, 4.442, 8.666], [3.12, 7.67, 7.139], [1.366, 6.71, 5.394], [8.902, 6.876, 14.866], [0.861, 7.87, 17.29], [2.242, 9.65, 22.82], [2.243, 6.152, 22.825], [0.507, 4.381, 17.145], [4.404, 4.393, 18.66], [2.24, 2.649, 22.821], [3.669, 9.5, 13.914], [0.66, 6.079, 19.124], [4.506, 0.893, 18.581], [8.636, 6.954, 16.509], [3.192, 2.644, 19.043], [5.834, 6.08, 19.225], [0.639, 9.642, 19.156], [4.647, 4.402, 20.811], [8.597, 6.306, 19.002], [9.897, 4.408, 20.81], [3.393, 7.901, 22.396], [5.767, 9.722, 19.172], [5.666, 1.098, 17.013], [9.9, 7.9, 20.812], [3.356, 0.89, 13.324], [3.39, 0.9, 22.393], [7.168, 0.903, 21.008], [1.814, 5.98, 17.253], [0.807, 9.65, 21.291], [6.058, 6.152, 21.295], [4.742, 7.954, 18.723], [9.866, 7.866, 18.657], [9.894, 0.906, 20.808], [1.922, 4.402, 21.006], [9.933, 9.654, 22.759], [9.931, 2.654, 22.761], [8.246, 1.496, 17.681], [9.935, 6.152, 22.767], [5.695, 4.562, 17.098], [5.985, 7.663, 17.192], [1.766, 9.803, 17.279], [9.797, 4.52, 18.735], [7.172, 4.403, 21.005], [3.11, 5.279, 12.078], [10.832, 2.656, 19.122], [2.96, 1.01, 17.15], [4.643, 0.901, 20.811], [7.494, 6.151, 22.824], [4.684, 9.653, 22.769], [2.994, 4.264, 17.154], [6.829, 2.743, 17.042], [8.639, 0.902, 22.393], [3.389, 9.384, 18.353], [4.684, 6.149, 22.764], [8.643, 7.901, 22.395], [1.927, 7.901, 21.005], [3.39, 4.399, 22.395], [7.491, 2.654, 22.822], [7.174, 7.9, 21.007], [6.054, 2.653, 21.295], [7.493, 9.65, 22.822], [9.674, 0.706, 18.674], [2.046, 9.16, 15.355], [6.055, 9.651, 21.296], [3.734, 3.504, 14.544], [8.132, 4.171, 17.789], [0.804, 2.652, 21.292], [0.47, 0.894, 17.164], [8.641, 4.402, 22.394], [1.918, 0.901, 21.004], [1.826, 2.63, 17.582], [0.806, 6.153, 21.295], [5.755, 2.715, 19.072], [7.128, 5.997, 17.602], [4.649, 7.907, 20.814], [4.681, 2.651, 22.763], [7.57, 8.482, 11.957], [7.892, 8.01, 14.286], [9.419, 10.105, 11.844], [4.132, 5.234, 14.179], [3.614, 7.582, 11.331], [1.973, 8.202, 13.096], [8.738, 9.424, 18.241], [3.402, 6.383, 18.433], [5.146, 9.64, 15.071], [10.406, 7.441, 14.642], [7.096, 9.62, 16.231]]}, "run_times": ["melt and quench of 2 cells with the learned potential PET-MAD, 64 runs (155 atoms): 1,849 to 4,348 s each on 4 vCPUs (AMD EPYC, Intel Xeon).", "r²SCAN relaxation, 128 runs (155 atoms): 403 to 8,822 s each on 16 vCPUs (AMD EPYC, Intel Xeon).", "HSE06 single point, 4 runs (155 atoms): 722 to 1,228 s each on 16 vCPUs (AMD EPYC, Intel Xeon)."]}